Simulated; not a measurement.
{"material": "amorphous Al₀.₅Y₀.₅O₁.₀₉N₀.₂₇ on GaN", "family": "amorphous insulators on GaN and silicon carbide", "design": {"channel": "GaN", "host": "Y", "guest": "Al", "share": 0.5, "nitrogen": 0.2}, "what": "one cell of amorphous Al₀.₅Y₀.₅O₁.₀₉N₀.₂₇", "formula": "Al23Y23N12O51", "method": "Quenched from the melt with the learned potential PET-MAD, which also gave the vibrations, and relaxed with its cell in r²SCAN (our DFT code). The gap with vibrations is from one snapshot, so its difference from the gap at rest is noisy. A gap is at Γ. It passes over one filled level for every 20 anions, and up to as many empty ones that are spread over fewer than ten atoms. The optical permittivity is from r²SCAN in VASP.", "check_against_measurements": {"summary": "Barriers for holes were compared with 18 photoemission values from three groups, mostly of simple oxides on GaN. A change of insulator within one group's values was 0.63 eV off, against 1.03 eV for predicting no change, but among the metal oxides alone it was hardly better than predicting no change. Barriers for electrons failed the same check (1.6 eV off, no better than no change), and oxynitrides, the interface's own dipole and the other properties are unchecked.", "properties": {"barrier for holes": {"bar": "missed, with an error in a change of 0.63 eV, where 0.5 was allowed and predicting no change gives 1.03", "least_change_taken_as_resolved": "0.65 eV"}}, "failed": {"barrier for electrons": "an error in a change of 1.63 eV, against a bar of 0.50 and 1.60 for predicting no change"}}, "known_limit": "Against 12 measured cases on GaN and SiC, ten of this method's conduction edges were within about 0.8 eV, as often high as low. MgO's was about 3 eV too low, and that of an oxide of Al and Ti 1.5 eV too high. So a change in the barrier for electrons between insulators was no better than predicting none.", "caveats": ["By our own rule, a cell is partly crystallised if its cations' strongest Bragg peak is over half a perfect crystal's. Glassy ones have 0.15 to 0.4 of it, and some lie between.", "The hybrid's gaps of these glasses can miss those of real films by about 2 eV either way. Silica's is 9.9 eV against a measured 8.9 (Afanas'ev and Stesmans, 2000), and MgO's barriers on GaN are 2.3 eV for holes and 0.1 for electrons, against a measured 1.2 and 2.8 (Supardan and colleagues, 2019)."], "quench_ps": 13.8, "partly_crystallised": false, "density_g_cm3": 3.881, "optical_permittivity_zz": 3.429, "gap_ev": {"r2scan": 3.292, "hse06": 4.126, "dielectric_dependent_pbe0": 5.19, "dielectric_dependent_pbe0_with_vibrations": 5.089}, "cations": {"Al": {"anions_around": 4.043, "median_bond_angstrom": 1.802}, "Y": {"anions_around": 6.13, "median_bond_angstrom": 2.31}}, "largest_force_left_ev_angstrom": 0.034, "structure_from_learned_potential": {"lattice_angstrom": [[11.585, 0.0, 0.0], [0.0, 11.585, 0.0], [0.0, 0.0, 11.585]], "sites_fractional": [["Y", 0.9602, 0.8111, 0.7852], ["Al", 0.9737, 0.5038, 0.9113], ["Y", 0.1142, 0.7858, 0.464], ["O", 0.8281, 0.7598, 0.9068], ["Al", 0.3804, 0.2142, 0.1705], ["O", 0.0158, 0.6293, 0.8184], ["Al", 0.3839, 0.4984, 0.2668], ["O", 0.7149, 0.9617, 0.8022], ["O", 0.4699, 0.283, 0.4758], ["N", 0.8265, 0.287, 0.1083], ["O", 0.1774, 0.3823, 0.4421], ["Y", 0.4972, 0.4172, 0.0256], ["O", 0.6618, 0.3761, 0.9347], ["O", 0.6445, 0.4555, 0.156], ["O", 0.7218, 0.5736, 0.5965], ["O", 0.5794, 0.1573, 0.8298], ["Y", 0.1207, 0.0747, 0.2752], ["O", 0.4381, 0.5637, 0.1356], ["Al", 0.2988, 0.0058, 0.4558], ["Y", 0.906, 0.1554, 0.0101], ["Al", 0.1459, 0.208, 0.7943], ["Al", 0.6796, 0.2673, 0.8203], ["N", 0.8259, 0.1967, 0.82], ["Y", 0.7408, 0.5162, 0.7931], ["O", 0.4919, 0.6361, 0.5637], ["N", 0.725, 0.1857, 0.3476], ["O", 0.9792, 0.092, 0.4339], ["Al", 0.9159, 0.2839, 0.7172], ["Al", 0.6075, 0.0401, 0.7269], ["O", 0.9141, 0.3548, 0.3391], ["N", 0.2457, 0.7262, 0.0697], ["Y", 0.8364, 0.5041, 0.4556], ["N", 0.8398, 0.5301, 0.9867], ["O", 0.2387, 0.5345, 0.2837], ["Y", 0.0192, 0.2838, 0.474], ["O", 0.4443, 0.0332, 0.4682], ["Y", 0.5836, 0.3257, 0.304], ["O", 0.3236, 0.9951, 0.9722], ["Al", 0.4583, 0.6508, 0.8283], ["O", 0.3947, 0.5132, 0.8829], ["Al", 0.7319, 0.2308, 0.5041], ["Y", 0.2, 0.6613, 0.8764], ["O", 0.9114, 0.9811, 0.6678], ["O", 0.2519, 0.9401, 0.3288], ["O", 0.4802, 0.9635, 0.7605], ["N", 0.2662, 0.2984, 0.8354], ["Y", 0.2918, 0.2905, 0.555], ["Al", 0.8319, 0.6789, 0.0373], ["O", 0.4663, 0.7375, 0.9534], ["O", 0.6888, 0.3802, 0.4548], ["O", 0.1042, 0.4903, 0.0012], ["O", 0.4644, 0.7862, 0.1928], ["Al", 0.401, 0.6993, 0.0835], ["Y", 0.309, 0.9054, 0.1455], ["O", 0.9847, 0.7736, 0.597], ["O", 0.2314, 0.6303, 0.5053], ["O", 0.7926, 0.6529, 0.3371], ["O", 0.2281, 0.9179, 0.5632], ["O", 0.1803, 0.5105, 0.7448], ["N", 0.6083, 0.6622, 0.7863], ["O", 0.8546, 0.2875, 0.575], ["Y", 0.8286, 0.8702, 0.5261], ["Al", 0.6201, 0.6903, 0.6287], ["O", 0.3982, 0.253, 0.0215], ["O", 0.0836, 0.1912, 0.9419], ["Al", 0.8443, 0.2426, 0.2559], ["Y", 0.6128, 0.6469, 0.2368], ["Al", 0.9221, 0.7265, 0.2918], ["N", 0.9713, 0.8652, 0.3546], ["O", 0.7575, 0.9419, 0.3621], ["O", 0.2089, 0.1321, 0.4637], ["O", 0.0454, 0.6331, 0.3457], ["O", 0.5061, 0.5123, 0.3555], ["O", 0.4096, 0.3586, 0.212], ["Al", 0.3456, 0.6158, 0.6059], ["Y", 0.1326, 0.9875, 0.9457], ["Al", 0.3072, 0.4361, 0.7788], ["Y", 0.313, 0.8922, 0.7356], ["O", 0.9265, 0.1042, 0.2157], ["N", 0.0625, 0.2305, 0.6653], ["O", 0.1318, 0.9702, 0.1268], ["Y", 0.1194, 0.615, 0.1565], ["N", 0.3369, 0.7008, 0.7396], ["O", 0.9438, 0.7032, 0.1414], ["O", 0.6928, 0.7197, 0.0855], ["O", 0.6695, 0.8207, 0.5832], ["O", 0.0157, 0.504, 0.542], ["Al", 0.0375, 0.5173, 0.6942], ["Al", 0.7594, 0.4143, 0.0571], ["Al", 0.8433, 0.0419, 0.7904], ["Y", 0.3951, 0.1358, 0.8562], ["N", 0.9324, 0.4297, 0.7754], ["O", 0.4917, 0.1395, 0.2348], ["O", 0.3893, 0.1679, 0.6618], ["O", 0.2293, 0.1997, 0.1771], ["N", 0.6442, 0.1158, 0.5832], ["O", 0.1427, 0.8355, 0.8318], ["Al", 0.8917, 0.0049, 0.3309], ["Al", 0.4935, 0.1507, 0.556], ["O", 0.941, 0.9889, 0.8977], ["O", 0.6462, 0.3713, 0.7129], ["Al", 0.1471, 0.5301, 0.4218], ["Y", 0.6454, 0.8096, 0.9081], ["Y", 0.0793, 0.0477, 0.6033], ["Y", 0.2004, 0.3158, 0.0188], ["Y", 0.5547, 0.4522, 0.5611], ["Y", 0.6029, 0.0371, 0.3555], ["O", 0.1963, 0.0624, 0.7718], ["O", 0.3691, 0.4565, 0.6379]]}, "structure_after_r2scan": {"lattice_angstrom": [[11.623, -0.155, -0.048], [-0.155, 11.744, 0.311], [-0.048, 0.311, 11.448]], "sites_fractional": [["Y", 0.963, 0.8134, 0.7869], ["Al", 0.9724, 0.5006, 0.911], ["Y", 0.1221, 0.794, 0.4519], ["O", 0.8238, 0.7543, 0.8943], ["Al", 0.3803, 0.2196, 0.1674], ["O", 0.0137, 0.6289, 0.8112], ["Al", 0.3803, 0.4966, 0.263], ["O", 0.712, 0.9697, 0.8179], ["O", 0.4637, 0.2876, 0.4823], ["N", 0.832, 0.2866, 0.1037], ["O", 0.1664, 0.386, 0.462], ["Y", 0.4983, 0.4239, 0.0233], ["O", 0.6608, 0.3737, 0.9349], ["O", 0.6456, 0.451, 0.1545], ["O", 0.7234, 0.5747, 0.5913], ["O", 0.5754, 0.1596, 0.8348], ["Y", 0.1238, 0.0777, 0.2731], ["O", 0.4399, 0.567, 0.1319], ["Al", 0.2978, 0.014, 0.4618], ["Y", 0.908, 0.1566, 0.0116], ["Al", 0.1429, 0.2002, 0.7945], ["Al", 0.6795, 0.2673, 0.8244], ["N", 0.8233, 0.1947, 0.8235], ["Y", 0.7418, 0.5139, 0.7904], ["O", 0.4974, 0.6442, 0.5534], ["N", 0.7217, 0.1957, 0.3506], ["O", 0.9803, 0.068, 0.4379], ["Al", 0.9164, 0.2826, 0.7178], ["Al", 0.6068, 0.0469, 0.7378], ["O", 0.9188, 0.3507, 0.3383], ["N", 0.2435, 0.7272, 0.0711], ["Y", 0.8402, 0.4969, 0.4558], ["N", 0.8394, 0.5282, 0.983], ["O", 0.2368, 0.5271, 0.2858], ["Y", 0.02, 0.2652, 0.4723], ["O", 0.4439, 0.0394, 0.4661], ["Y", 0.5778, 0.3286, 0.3064], ["O", 0.324, 0.9991, 0.9874], ["Al", 0.4536, 0.6468, 0.8241], ["O", 0.3835, 0.5115, 0.8836], ["Al", 0.7289, 0.2372, 0.5076], ["Y", 0.1997, 0.6576, 0.8733], ["O", 0.9043, 0.9829, 0.6779], ["O", 0.2479, 0.9412, 0.3397], ["O", 0.4864, 0.9578, 0.7736], ["N", 0.2655, 0.2954, 0.817], ["Y", 0.288, 0.2893, 0.5688], ["Al", 0.8293, 0.6733, 0.0297], ["O", 0.4606, 0.7346, 0.944], ["O", 0.6854, 0.3828, 0.4556], ["O", 0.1053, 0.4893, 0.9986], ["O", 0.465, 0.7852, 0.1887], ["Al", 0.3988, 0.7027, 0.08], ["Y", 0.3092, 0.8996, 0.1569], ["O", 0.0091, 0.8158, 0.597], ["O", 0.2348, 0.6389, 0.496], ["O", 0.7937, 0.64, 0.327], ["O", 0.2331, 0.9214, 0.5703], ["O", 0.1787, 0.514, 0.7449], ["N", 0.6034, 0.6469, 0.7853], ["O", 0.8568, 0.2933, 0.5716], ["Y", 0.8382, 0.8808, 0.5274], ["Al", 0.6255, 0.6865, 0.6272], ["O", 0.397, 0.2606, 0.0155], ["O", 0.087, 0.1893, 0.9447], ["Al", 0.8438, 0.2449, 0.256], ["Y", 0.6131, 0.6415, 0.2327], ["Al", 0.9227, 0.719, 0.283], ["N", 0.9653, 0.8542, 0.3444], ["O", 0.7575, 0.9497, 0.3612], ["O", 0.2067, 0.1358, 0.4639], ["O", 0.0488, 0.6342, 0.3387], ["O", 0.5028, 0.5084, 0.3539], ["O", 0.406, 0.3622, 0.206], ["Al", 0.3505, 0.6247, 0.5962], ["Y", 0.1328, 0.9782, 0.9539], ["Al", 0.3032, 0.4402, 0.7725], ["Y", 0.3187, 0.892, 0.7414], ["O", 0.9294, 0.1073, 0.2173], ["N", 0.0536, 0.2169, 0.6669], ["O", 0.1333, 0.9674, 0.1375], ["Y", 0.1172, 0.6085, 0.1552], ["N", 0.3375, 0.7028, 0.7308], ["O", 0.9437, 0.6986, 0.1311], ["O", 0.6913, 0.7125, 0.0758], ["O", 0.6912, 0.817, 0.606], ["O", 0.0154, 0.527, 0.5428], ["Al", 0.0371, 0.5205, 0.6948], ["Al", 0.7587, 0.4108, 0.0565], ["Al", 0.8435, 0.0418, 0.7995], ["Y", 0.3919, 0.1357, 0.8607], ["N", 0.9355, 0.4246, 0.7768], ["O", 0.4925, 0.1502, 0.2368], ["O", 0.3837, 0.1507, 0.6619], ["O", 0.2295, 0.2039, 0.173], ["N", 0.6398, 0.1214, 0.588], ["O", 0.1454, 0.8336, 0.8368], ["Al", 0.8974, 0.9929, 0.3217], ["Al", 0.4895, 0.1518, 0.5566], ["O", 0.944, 0.9884, 0.9072], ["O", 0.6489, 0.3707, 0.7106], ["Al", 0.1448, 0.5337, 0.4275], ["Y", 0.6421, 0.8035, 0.8951], ["Y", 0.0797, 0.0308, 0.6126], ["Y", 0.2033, 0.3189, 0.0084], ["Y", 0.5532, 0.4569, 0.5572], ["Y", 0.6061, 0.0457, 0.3603], ["O", 0.1963, 0.0595, 0.7809], ["O", 0.3682, 0.4646, 0.6327]]}, "run_times": ["r²SCAN and HSE06 on the channel's crystal in our DFT code (4 atoms): 11 s on 16 vCPUs (Intel Xeon).", "melt, quench and vibrations of the glass with PET-MAD, 6 runs (109 atoms): 2,263 to 2,664 s each on 4 vCPUs (AMD EPYC).", "r²SCAN relaxation of the glass in our DFT code, 6 runs (109 atoms): 154 to 628 s each on 16 vCPUs (AMD EPYC, Intel Xeon).", "levels of the glass in our DFT code, once with HSE06 and twice with dielectric-dependent PBE0, 6 runs (109 atoms): 159 to 283 s each on 16 vCPUs (AMD EPYC).", "melt and quench of the insulator on the channel with PET-MAD, 10 runs (294 atoms): 724 to 4,471 s each on 16 vCPUs (AMD EPYC, Intel Xeon).", "r²SCAN relaxation of the stack in our DFT code, 10 runs (384 atoms): 407 to 1,516 s each on 16 vCPUs (AMD EPYC, Intel Xeon)."]}